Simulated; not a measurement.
{"material": "amorphous Lu₀.₈Si₀.₂O₁.₆ on GaAs", "family": "amorphous insulators on silicon, germanium and other cubic channels", "design": {"channel": "GaAs", "host": "Lu", "guest": "Si", "share": 0.2, "nitrogen": 0}, "what": "one periodic stack of amorphous Lu₀.₈Si₀.₂O₁.₆ and GaAs(001), with two interfaces", "formula": "Ga48Lu40As40O92Si10", "method": "A stack is periodic, with two abrupt interfaces on GaAs(001), and has no native oxide, interlayer, hydrogen or fixed charge. Both of the channel's faces end in Ga. The insulator has just enough extra anions to take the electrons of the faces' cut bonds. The insulator was melted and quenched between the faces by the learned potential PET-MAD, with every mass set to 25 u, under restraints that keep the channel whole, its back bonds free of anions, the anions apart and the film unpolarised. Then r²SCAN relaxed it for up to about eight steps at one k-point, with the channel's inner planes held, and lined up the two sides by the potentials at their atoms. The insulator's edges are medians over 6 cells of the glass alone, which PET-MAD quenched and r²SCAN relaxed. They are from PBE0 with 1/ε∞ of exact exchange, in one snapshot of PET-MAD's zero-point and 300 K vibrations. The channel's edges are HSE06's at r²SCAN's lattice, with the valence edge raised as spin–orbit coupling raises r²SCAN's. The code is our DFT code, but for the channel's lattice and spin–orbit shift and the glass's ε∞, which are VASP's.", "check_against_measurements": {"summary": "This method failed its check, against internal photoemission from one group on 12 channels and photoemission from seven groups on silicon. Between channels, a change in the insulator's conduction edge over the channel's valence edge was 0.68 eV off (root mean square), where 0.5 was allowed and predicting no change gives 0.70. A change of insulator was 0.69 eV off for electrons, against 0.64, and 0.87 for holes, against 0.92. Without silica, both were about twice as far off as predicting no change. Against internal photoemission, the conduction edges of insulators other than silica lay 0.5 eV too low on silicon, on average, and 0.5 eV too high on germanium. Barriers for holes were 0.7 eV too high on average, and Al₂O₃'s and HfO₂'s on silicon 0.9 to 2.3 eV too high. Nine of the alloy channels weren't compared, SiGe among them. The channel's gap, which the barrier for electrons subtracts, is unchecked, as are the density, the permittivity and the bonds.", "properties": {}}, "caveats": ["The potential feels no long-range field, and it sets where the ions near the interface end up, and so the interface's dipole. Melting eight pairs again in r²SCAN moved their mean barriers by up to 0.7 eV, and the standard errors leave that out.", "A stack has a gap if r²SCAN gives it over 0.3 eV at its one k-point. The others are averaged in, and the mean is unsound if they are the majority.", "By our own rule, a cell is partly crystallised if its cations' strongest Bragg peak is over half a perfect crystal's. Glassy ones have 0.15 to 0.4 of it, and some lie between.", "The hybrid's gaps of these glasses can miss those of real films by about 2 eV either way. Silica's is 9.9 eV against a measured 8.9 (Afanas'ev and Stesmans, 2000)."], "this_stack": {"electron_barrier_ev": 1.921, "hole_barrier_ev": 2.94, "r2scan_gap_at_one_k_point_ev": 1.792}, "mean_of_all_stacks": {"electron_barrier_ev": 2.01, "hole_barrier_ev": 2.85, "percent_with_a_gap": 100.0}, "partly_crystallised": false, "strongest_bragg_peak_of_the_cations": 0.213, "mean_atom_of_the_channel_faces": {"bonds_to_insulator_anions": 2.0, "bonds_to_insulator_cations": 0.0, "bonds_along_the_face": 0.0, "share_with_under_four_bonds": 0.0}, "largest_force_left_ev_angstrom": 0.104, "quench_ps": 13.8, "structure_from_learned_potential": {"lattice_angstrom": [[11.336, 0.0, 0.0], [0.0, 11.336, 0.0], [0.0, 0.0, 31.533]], "sites_fractional": [["Ga", 0.9695, 0.0002, 0.4502], ["Ga", 0.2846, 0.2706, 0.4481], ["Ga", 0.9913, 0.5054, 0.4532], ["Ga", 0.274, 0.7926, 0.4568], ["Ga", 0.4722, 0.0035, 0.443], ["Ga", 0.7866, 0.2795, 0.4533], ["Ga", 0.4827, 0.4987, 0.4527], ["Ga", 0.7778, 0.776, 0.4492], ["As", 0.1255, 0.3783, 0.4103], ["As", 0.3688, 0.1336, 0.397], ["As", 0.1186, 0.8798, 0.4099], ["As", 0.371, 0.6384, 0.4096], ["As", 0.6312, 0.3843, 0.4093], ["As", 0.8727, 0.1365, 0.4029], ["As", 0.6203, 0.876, 0.4064], ["As", 0.8839, 0.6353, 0.4041], ["Ga", 0.007, 0.2555, 0.3599], ["Ga", 0.2427, 0.9978, 0.3593], ["Ga", 0.0064, 0.7543, 0.3594], ["Ga", 0.2486, 0.504, 0.3624], ["Ga", 0.5085, 0.2578, 0.3597], ["Ga", 0.7456, 0.0015, 0.3602], ["Ga", 0.5009, 0.7502, 0.3603], ["Ga", 0.7532, 0.5051, 0.3612], ["As", 0.125, 0.125, 0.3146], ["As", 0.375, 0.375, 0.3146], ["As", 0.125, 0.625, 0.3146], ["As", 0.375, 0.875, 0.3146], ["As", 0.625, 0.125, 0.3146], ["As", 0.875, 0.375, 0.3146], ["As", 0.625, 0.625, 0.3146], ["As", 0.875, 0.875, 0.3146], ["Ga", 0.0, 0.0, 0.2696], ["Ga", 0.25, 0.25, 0.2696], ["Ga", 0.0, 0.5, 0.2696], ["Ga", 0.25, 0.75, 0.2696], ["Ga", 0.5, 0.0, 0.2696], ["Ga", 0.75, 0.25, 0.2696], ["Ga", 0.5, 0.5, 0.2696], ["Ga", 0.75, 0.75, 0.2696], ["As", 0.125, 0.375, 0.2247], ["As", 0.375, 0.125, 0.2247], ["As", 0.125, 0.875, 0.2247], ["As", 0.375, 0.625, 0.2247], ["As", 0.625, 0.375, 0.2247], ["As", 0.875, 0.125, 0.2247], ["As", 0.625, 0.875, 0.2247], ["As", 0.875, 0.625, 0.2247], ["Ga", 0.0, 0.25, 0.1798], ["Ga", 0.25, 0.0, 0.1798], ["Ga", 0.0, 0.75, 0.1798], ["Ga", 0.25, 0.5, 0.1798], ["Ga", 0.5, 0.25, 0.1798], ["Ga", 0.75, 0.0, 0.1798], ["Ga", 0.5, 0.75, 0.1798], ["Ga", 0.75, 0.5, 0.1798], ["As", 0.125, 0.125, 0.1348], ["As", 0.375, 0.375, 0.1348], ["As", 0.125, 0.625, 0.1348], ["As", 0.375, 0.875, 0.1348], ["As", 0.625, 0.125, 0.1348], ["As", 0.875, 0.375, 0.1348], ["As", 0.625, 0.625, 0.1348], ["As", 0.875, 0.875, 0.1348], ["Ga", 0.9942, 0.9989, 0.0893], ["Ga", 0.2481, 0.2557, 0.0929], ["Ga", 0.994, 0.5062, 0.0891], ["Ga", 0.2452, 0.754, 0.089], ["Ga", 0.5043, 0.9954, 0.0903], ["Ga", 0.7451, 0.2534, 0.0887], ["Ga", 0.5006, 0.4971, 0.0927], ["Ga", 0.7565, 0.7499, 0.0849], ["As", 0.1267, 0.3823, 0.0494], ["As", 0.3651, 0.1201, 0.0522], ["As", 0.1086, 0.8699, 0.0425], ["As", 0.3723, 0.6143, 0.0497], ["As", 0.6067, 0.3706, 0.0448], ["As", 0.8673, 0.1236, 0.043], ["As", 0.6299, 0.8811, 0.0399], ["As", 0.8737, 0.614, 0.0339], ["Ga", 0.0196, 0.2369, 0.0093], ["Ga", 0.2205, 0.0254, 0.0083], ["Ga", 0.0268, 0.719, 0.9877], ["Ga", 0.2363, 0.5109, 0.0005], ["Ga", 0.4801, 0.2267, 0.0026], ["Ga", 0.7229, 0.0394, 0.9919], ["Ga", 0.5152, 0.7188, 0.0091], ["Ga", 0.7136, 0.4938, 0.9949], ["O", 0.4946, 0.33, 0.8706], ["Si", 0.3531, 0.9817, 0.7652], ["O", 0.0417, 0.233, 0.7103], ["O", 0.3029, 0.9612, 0.9645], ["Lu", 0.1669, 0.0534, 0.8372], ["O", 0.8397, 0.9168, 0.4725], ["O", 0.1732, 0.6506, 0.9803], ["Lu", 0.4994, 0.9635, 0.5789], ["O", 0.7169, 0.3963, 0.9473], ["O", 0.8543, 0.2857, 0.7922], ["O", 0.0619, 0.5619, 0.4993], ["O", 0.9539, 0.7003, 0.8554], ["Lu", 0.9626, 0.6092, 0.6693], ["O", 0.1025, 0.8672, 0.8525], ["O", 0.3979, 0.5962, 0.7968], ["Lu", 0.5757, 0.7189, 0.5272], ["Lu", 0.2456, 0.0108, 0.6606], ["Si", 0.9503, 0.4421, 0.5997], ["Si", 0.1156, 0.3432, 0.8381], ["O", 0.5401, 0.7704, 0.8127], ["O", 0.7579, 0.5772, 0.6756], ["Lu", 0.5011, 0.476, 0.5825], ["Lu", 0.2394, 0.3135, 0.5894], ["O", 0.5959, 0.8988, 0.5254], ["O", 0.2361, 0.2206, 0.6484], ["O", 0.2982, 0.9422, 0.5646], ["Lu", 0.8824, 0.3715, 0.9138], ["O", 0.3512, 0.9308, 0.4734], ["Lu", 0.3857, 0.0478, 0.914], ["Lu", 0.5291, 0.9483, 0.6798], ["O", 0.0034, 0.0263, 0.8032], ["Lu", 0.4606, 0.2354, 0.6487], ["O", 0.2759, 0.0558, 0.7284], ["Lu", 0.5012, 0.23, 0.8127], ["O", 0.576, 0.5686, 0.7435], ["O", 0.9771, 0.5832, 0.5998], ["O", 0.6267, 0.6242, 0.9779], ["Si", 0.6819, 0.0008, 0.8937], ["O", 0.0595, 0.4525, 0.8108], ["O", 0.8908, 0.1852, 0.5954], ["O", 0.0457, 0.7903, 0.9317], ["Lu", 0.9285, 0.9475, 0.7009], ["Lu", 0.3759, 0.4756, 0.7458], ["Si", 0.295, 0.7991, 0.559], ["Lu", 0.4722, 0.7417, 0.7481], ["Lu", 0.6084, 0.4588, 0.6863], ["Lu", 0.7158, 0.2583, 0.5837], ["O", 0.7975, 0.2014, 0.5071], ["O", 0.5163, 0.5537, 0.506], ["O", 0.4287, 0.7594, 0.5711], ["O", 0.6342, 0.8665, 0.8953], ["Lu", 0.2687, 0.7905, 0.9409], ["O", 0.132, 0.1628, 0.5705], ["Lu", 0.035, 0.1953, 0.6424], ["Lu", 0.9018, 0.3378, 0.7275], ["O", 0.303, 0.8465, 0.7772], ["Lu", 0.3205, 0.6573, 0.6434], ["O", 0.9498, 0.3976, 0.6488], ["O", 0.7564, 0.2703, 0.8693], ["O", 0.0542, 0.0172, 0.6567], ["O", 0.1404, 0.6515, 0.6714], ["O", 0.2945, 0.1971, 0.5019], ["O", 0.1423, 0.2325, 0.806], ["O", 0.7567, 0.9995, 0.8492], ["O", 0.6093, 0.7821, 0.7015], ["Lu", 0.972, 0.2278, 0.5379], ["Lu", 0.1665, 0.2739, 0.9299], ["O", 0.0661, 0.8802, 0.7348], ["O", 0.464, 0.6077, 0.8782], ["O", 0.3505, 0.8788, 0.8855], ["O", 0.815, 0.1037, 0.7225], ["O", 0.6056, 0.3521, 0.6267], ["Lu", 0.1367, 0.5882, 0.5574], ["O", 0.7188, 0.3118, 0.7113], ["Lu", 0.5888, 0.5709, 0.8146], ["O", 0.4203, 0.0499, 0.6358], ["O", 0.3279, 0.8451, 0.6737], ["O", 0.6438, 0.3869, 0.8071], ["Lu", 0.9988, 0.8369, 0.7945], ["O", 0.5609, 0.1112, 0.4741], ["Lu", 0.5804, 0.701, 0.9182], ["O", 0.5088, 0.5878, 0.6401], ["O", 0.03, 0.2986, 0.8759], ["O", 0.8222, 0.8802, 0.7718], ["Lu", 0.3734, 0.4482, 0.8962], ["Lu", 0.7539, 0.6983, 0.7307], ["Lu", 0.1988, 0.7548, 0.7227], ["O", 0.4382, 0.7467, 0.9586], ["O", 0.2948, 0.5051, 0.5889], ["O", 0.6081, 0.147, 0.9796], ["O", 0.4071, 0.3625, 0.4683], ["O", 0.9098, 0.5552, 0.9163], ["O", 0.6585, 0.6116, 0.5736], ["Lu", 0.2117, 0.2422, 0.7437], ["Lu", 0.7032, 0.0338, 0.5059], ["O", 0.4797, 0.9477, 0.7457], ["Si", 0.083, 0.5224, 0.7665], ["O", 0.1407, 0.149, 0.9835], ["O", 0.3474, 0.0632, 0.8076], ["O", 0.8759, 0.776, 0.6828], ["O", 0.8376, 0.4723, 0.846], ["Lu", 0.7407, 0.5043, 0.5214], ["O", 0.5968, 0.1285, 0.6862], ["O", 0.2683, 0.429, 0.9519], ["O", 0.4234, 0.241, 0.9469], ["O", 0.2057, 0.7395, 0.5923], ["O", 0.0642, 0.3879, 0.5731], ["O", 0.567, 0.0885, 0.8868], ["O", 0.753, 0.658, 0.7948], ["O", 0.2306, 0.128, 0.8925], ["O", 0.9648, 0.5162, 0.735], ["O", 0.1067, 0.6619, 0.7742], ["O", 0.2456, 0.7461, 0.5136], ["Lu", 0.486, 0.2419, 0.517], ["O", 0.4367, 0.3761, 0.6908], ["O", 0.6024, 0.1194, 0.5609], ["O", 0.0336, 0.0815, 0.4956], ["O", 0.6195, 0.3662, 0.5372], ["O", 0.3793, 0.3003, 0.7726], ["O", 0.867, 0.4105, 0.4758], ["O", 0.6402, 0.1541, 0.7716], ["O", 0.1865, 0.4439, 0.7436], ["Lu", 0.7112, 0.8162, 0.8288], ["Si", 0.856, 0.5982, 0.8723], ["Lu", 0.6067, 0.2573, 0.9191], ["O", 0.7623, 0.0341, 0.9343], ["O", 0.9967, 0.3156, 0.9597], ["Lu", 0.2028, 0.0531, 0.5219], ["Lu", 0.3487, 0.7386, 0.8404], ["Si", 0.7705, 0.3525, 0.8271], ["O", 0.8395, 0.4092, 0.5697], ["Si", 0.6859, 0.1741, 0.7232], ["O", 0.6074, 0.8796, 0.6226], ["O", 0.7253, 0.6573, 0.8743], ["O", 0.1972, 0.6791, 0.8823], ["O", 0.2329, 0.3819, 0.8636], ["Lu", 0.6571, 0.7023, 0.6356], ["O", 0.4184, 0.29, 0.5805], ["Lu", 0.8316, 0.0853, 0.7956], ["O", 0.3496, 0.6387, 0.7116], ["O", 0.7317, 0.6762, 0.4914], ["Si", 0.0734, 0.7528, 0.8827]]}, "structure_after_r2scan": {"lattice_angstrom": [[11.336, 0.0, 0.0], [0.0, 11.336, 0.0], [0.0, 0.0, 31.533]], "sites_fractional": [["Ga", 0.9696, 0.9902, 0.4474], ["Ga", 0.2826, 0.2651, 0.4484], ["Ga", 0.9952, 0.497, 0.4519], ["Ga", 0.2723, 0.7898, 0.456], ["Ga", 0.4727, 0.9963, 0.4414], ["Ga", 0.7861, 0.2725, 0.4525], ["Ga", 0.4786, 0.4959, 0.4535], ["Ga", 0.7774, 0.7664, 0.4464], ["As", 0.1275, 0.3736, 0.4092], ["As", 0.3673, 0.1297, 0.397], ["As", 0.1195, 0.8751, 0.4084], ["As", 0.3702, 0.6365, 0.4095], ["As", 0.632, 0.3841, 0.4103], ["As", 0.871, 0.1309, 0.4021], ["As", 0.6199, 0.8703, 0.4053], ["As", 0.8867, 0.6283, 0.403], ["Ga", 0.0048, 0.2523, 0.3597], ["Ga", 0.2416, 0.9961, 0.3588], ["Ga", 0.0054, 0.7519, 0.3587], ["Ga", 0.249, 0.5026, 0.3619], ["Ga", 0.5084, 0.2575, 0.3606], ["Ga", 0.7438, 0.999, 0.3596], ["Ga", 0.4984, 0.7471, 0.3596], ["Ga", 0.7522, 0.503, 0.361], ["As", 0.125, 0.125, 0.3146], ["As", 0.375, 0.375, 0.3146], ["As", 0.125, 0.625, 0.3146], ["As", 0.375, 0.875, 0.3146], ["As", 0.625, 0.125, 0.3146], ["As", 0.875, 0.375, 0.3146], ["As", 0.625, 0.625, 0.3146], ["As", 0.875, 0.875, 0.3146], ["Ga", 0.0, 0.0, 0.2696], ["Ga", 0.25, 0.25, 0.2696], ["Ga", 0.0, 0.5, 0.2696], ["Ga", 0.25, 0.75, 0.2696], ["Ga", 0.5, 0.0, 0.2696], ["Ga", 0.75, 0.25, 0.2696], ["Ga", 0.5, 0.5, 0.2696], ["Ga", 0.75, 0.75, 0.2696], ["As", 0.125, 0.375, 0.2247], ["As", 0.375, 0.125, 0.2247], ["As", 0.125, 0.875, 0.2247], ["As", 0.375, 0.625, 0.2247], ["As", 0.625, 0.375, 0.2247], ["As", 0.875, 0.125, 0.2247], ["As", 0.625, 0.875, 0.2247], ["As", 0.875, 0.625, 0.2247], ["Ga", 0.0, 0.25, 0.1798], ["Ga", 0.25, 0.0, 0.1798], ["Ga", 0.0, 0.75, 0.1798], ["Ga", 0.25, 0.5, 0.1798], ["Ga", 0.5, 0.25, 0.1798], ["Ga", 0.75, 0.0, 0.1798], ["Ga", 0.5, 0.75, 0.1798], ["Ga", 0.75, 0.5, 0.1798], ["As", 0.125, 0.125, 0.1348], ["As", 0.375, 0.375, 0.1348], ["As", 0.125, 0.625, 0.1348], ["As", 0.375, 0.875, 0.1348], ["As", 0.625, 0.125, 0.1348], ["As", 0.875, 0.375, 0.1348], ["As", 0.625, 0.625, 0.1348], ["As", 0.875, 0.875, 0.1348], ["Ga", 0.9984, 0.9944, 0.0883], ["Ga", 0.2525, 0.2503, 0.0916], ["Ga", 0.9959, 0.5042, 0.0883], ["Ga", 0.2498, 0.7484, 0.088], ["Ga", 0.5031, 0.9966, 0.0886], ["Ga", 0.7538, 0.2465, 0.0898], ["Ga", 0.5023, 0.496, 0.0926], ["Ga", 0.7572, 0.7483, 0.0844], ["As", 0.1246, 0.3738, 0.0493], ["As", 0.3744, 0.1265, 0.047], ["As", 0.1167, 0.8669, 0.0414], ["As", 0.3709, 0.6037, 0.0476], ["As", 0.6253, 0.3735, 0.0486], ["As", 0.8683, 0.116, 0.0425], ["As", 0.6266, 0.8742, 0.0393], ["As", 0.8774, 0.6135, 0.0332], ["Ga", 0.0229, 0.2254, 0.008], ["Ga", 0.2326, 0.017, 0.0048], ["Ga", 0.0306, 0.7165, 0.9871], ["Ga", 0.2306, 0.4945, 0.998], ["Ga", 0.503, 0.2496, 0.0039], ["Ga", 0.7187, 0.0322, 0.9924], ["Ga", 0.5188, 0.7059, 0.0079], ["Ga", 0.7243, 0.4856, 0.9933], ["O", 0.4936, 0.2919, 0.8684], ["Si", 0.3586, 0.9652, 0.7611], ["O", 0.0534, 0.2132, 0.7051], ["O", 0.3071, 0.9441, 0.9604], ["Lu", 0.1687, 0.044, 0.8339], ["O", 0.8436, 0.9033, 0.4711], ["O", 0.1732, 0.6397, 0.9804], ["Lu", 0.5039, 0.9538, 0.5752], ["O", 0.7325, 0.3827, 0.9479], ["O", 0.8607, 0.2696, 0.7889], ["O", 0.0552, 0.5581, 0.4992], ["O", 0.9528, 0.6935, 0.8527], ["Lu", 0.97, 0.5938, 0.6678], ["O", 0.1038, 0.8581, 0.8509], ["O", 0.4067, 0.5753, 0.7928], ["Lu", 0.5735, 0.7083, 0.5229], ["Lu", 0.2539, 0.9962, 0.6525], ["Si", 0.9574, 0.4289, 0.5977], ["Si", 0.1257, 0.3309, 0.8356], ["O", 0.5424, 0.7514, 0.8114], ["O", 0.7646, 0.5697, 0.6708], ["Lu", 0.5019, 0.4694, 0.5771], ["Lu", 0.2483, 0.2949, 0.5776], ["O", 0.5934, 0.8894, 0.5195], ["O", 0.2481, 0.2084, 0.6391], ["O", 0.2943, 0.9375, 0.5655], ["Lu", 0.8896, 0.3615, 0.9105], ["O", 0.3473, 0.9309, 0.4729], ["Lu", 0.3914, 0.0111, 0.9063], ["Lu", 0.5317, 0.9352, 0.6764], ["O", 0.0044, 0.0158, 0.8016], ["Lu", 0.4642, 0.2267, 0.6432], ["O", 0.286, 0.0392, 0.7232], ["Lu", 0.5044, 0.2137, 0.8077], ["O", 0.5862, 0.5546, 0.7396], ["O", 0.9834, 0.5703, 0.5985], ["O", 0.6322, 0.6132, 0.9772], ["Si", 0.6897, 0.981, 0.8952], ["O", 0.0721, 0.4429, 0.8094], ["O", 0.8948, 0.1757, 0.5916], ["O", 0.0473, 0.781, 0.9302], ["Lu", 0.9426, 0.9406, 0.6971], ["Lu", 0.3803, 0.461, 0.7405], ["Si", 0.2931, 0.7944, 0.5581], ["Lu", 0.4804, 0.7268, 0.7451], ["Lu", 0.6185, 0.4449, 0.6817], ["Lu", 0.7213, 0.2477, 0.5787], ["O", 0.7973, 0.1914, 0.5058], ["O", 0.4857, 0.5503, 0.5082], ["O", 0.4283, 0.7558, 0.5683], ["O", 0.6443, 0.8457, 0.896], ["Lu", 0.2707, 0.7682, 0.9387], ["O", 0.1294, 0.1458, 0.5666], ["Lu", 0.0469, 0.1838, 0.6356], ["Lu", 0.9104, 0.3151, 0.723], ["O", 0.3091, 0.8298, 0.7735], ["Lu", 0.326, 0.6446, 0.6406], ["O", 0.9561, 0.3818, 0.6464], ["O", 0.766, 0.2596, 0.8673], ["O", 0.0627, 0.0044, 0.6511], ["O", 0.147, 0.6373, 0.6691], ["O", 0.292, 0.2009, 0.5053], ["O", 0.1513, 0.2211, 0.8028], ["O", 0.7601, 0.9852, 0.8499], ["O", 0.6158, 0.7708, 0.6977], ["Lu", 0.9744, 0.2178, 0.5335], ["Lu", 0.1604, 0.2549, 0.9257], ["O", 0.0752, 0.8753, 0.7339], ["O", 0.4653, 0.5807, 0.8769], ["O", 0.3611, 0.8467, 0.8823], ["O", 0.8221, 0.0924, 0.7188], ["O", 0.6139, 0.3406, 0.6224], ["Lu", 0.1407, 0.5794, 0.5559], ["O", 0.724, 0.2986, 0.7088], ["Lu", 0.596, 0.5527, 0.8108], ["O", 0.4295, 0.0398, 0.6316], ["O", 0.3365, 0.8338, 0.6692], ["O", 0.6487, 0.3687, 0.8061], ["Lu", 0.0011, 0.8265, 0.7921], ["O", 0.5648, 0.1056, 0.4701], ["Lu", 0.5813, 0.6799, 0.916], ["O", 0.5124, 0.5765, 0.6358], ["O", 0.0348, 0.2827, 0.8718], ["O", 0.824, 0.8718, 0.7723], ["Lu", 0.3867, 0.4177, 0.8998], ["Lu", 0.7599, 0.687, 0.7274], ["Lu", 0.2026, 0.7453, 0.7194], ["O", 0.4407, 0.7292, 0.9574], ["O", 0.2976, 0.4924, 0.5845], ["O", 0.6054, 0.1411, 0.9788], ["O", 0.409, 0.3542, 0.4654], ["O", 0.9149, 0.5453, 0.9122], ["O", 0.663, 0.6045, 0.5687], ["Lu", 0.219, 0.2243, 0.74], ["Lu", 0.7054, 0.0226, 0.5012], ["O", 0.4872, 0.9315, 0.7431], ["Si", 0.089, 0.5064, 0.7633], ["O", 0.144, 0.1374, 0.9823], ["O", 0.3504, 0.0467, 0.8038], ["O", 0.8939, 0.7631, 0.6849], ["O", 0.8461, 0.4592, 0.8413], ["Lu", 0.7568, 0.4971, 0.5194], ["O", 0.6006, 0.1153, 0.6832], ["O", 0.2512, 0.4088, 0.9499], ["O", 0.4727, 0.3194, 0.9523], ["O", 0.2073, 0.7304, 0.5915], ["O", 0.0692, 0.3743, 0.5704], ["O", 0.5732, 0.0667, 0.8914], ["O", 0.7591, 0.6463, 0.7917], ["O", 0.2402, 0.108, 0.8905], ["O", 0.9702, 0.4956, 0.7325], ["O", 0.1128, 0.6469, 0.77], ["O", 0.2389, 0.7474, 0.5127], ["Lu", 0.4952, 0.2373, 0.5125], ["O", 0.4461, 0.3654, 0.6863], ["O", 0.6062, 0.109, 0.5565], ["O", 0.0368, 0.0723, 0.4917], ["O", 0.6278, 0.3644, 0.5311], ["O", 0.3853, 0.2857, 0.7674], ["O", 0.8789, 0.3944, 0.4755], ["O", 0.6464, 0.1376, 0.7681], ["O", 0.1916, 0.4268, 0.7403], ["Lu", 0.7129, 0.8005, 0.8276], ["Si", 0.8593, 0.585, 0.8681], ["Lu", 0.6191, 0.2453, 0.9175], ["O", 0.7677, 0.0164, 0.9363], ["O", 0.9954, 0.2973, 0.9574], ["Lu", 0.2067, 0.0408, 0.517], ["Lu", 0.3492, 0.7076, 0.8368], ["Si", 0.779, 0.3375, 0.8239], ["O", 0.8444, 0.4003, 0.5684], ["Si", 0.6915, 0.16, 0.7195], ["O", 0.6129, 0.8691, 0.6184], ["O", 0.7252, 0.6358, 0.871], ["O", 0.1936, 0.6668, 0.8802], ["O", 0.2404, 0.3622, 0.8637], ["Lu", 0.6591, 0.6904, 0.6311], ["O", 0.4307, 0.2836, 0.5757], ["Lu", 0.8303, 0.0668, 0.7939], ["O", 0.3552, 0.6286, 0.7087], ["O", 0.7241, 0.66, 0.4856], ["Si", 0.0723, 0.744, 0.8808]]}, "definitions": "The barrier for holes is the channel's valence edge less the insulator's, and that for electrons is the insulator's conduction edge less the channel's. By our own rule, the glass's valence edge passes over one filled level for every 20 anions, which in oxides usually puts it 0.2 to 0.7 eV under the highest, and with nitrogen can put it further. Its conduction edge passes over up to as many empty levels that are spread over fewer than ten atoms.", "run_times": ["r²SCAN and HSE06 on the channel's crystal in our DFT code (8 atoms): 46 s on 16 vCPUs (Intel Xeon).", "melt, quench and vibrations of the glass with PET-MAD, 6 runs (104 atoms): 1,004 to 2,505 s each on 4 vCPUs (AMD EPYC, Intel Xeon).", "r²SCAN relaxation of the glass in our DFT code, 6 runs (104 atoms): 158 to 762 s each on 16 vCPUs (AMD EPYC, Intel Xeon).", "levels of the glass in our DFT code, once with HSE06 and twice with dielectric-dependent PBE0, 6 runs (104 atoms): 435 to 1,070 s each on 16 vCPUs (AMD EPYC, Intel Xeon).", "melt and quench of the insulator on the channel with PET-MAD, 10 runs (230 atoms): 577 to 2,145 s each on 16 vCPUs (AMD EPYC, Intel Xeon).", "r²SCAN relaxation of the stack in our DFT code, 10 runs (230 atoms): 329 to 894 s each on 16 vCPUs (AMD EPYC, Intel Xeon)."]}